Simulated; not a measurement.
{"formula": "CaCrB3O7", "space_group": "Cmme", "property": "band gap and magnetic moments under pressure", "method": {"name": "r²SCAN+U (U = 1 eV on Cr), from cells of slightly less and more volume with the shape and atoms relaxed, at 0 K", "program": "dft", "known_error": "In our tests of r²SCAN on nine mostly stiff crystals without moments, the gap's dE/d ln V was on average 1.0 eV from the measured one and its dE/dP 7 meV per GPa, though a soft crystal's error per GPa can be many times that, and those tests say nothing of a magnet's slopes."}, "notes": ["The remaining notes are on the crystal's structure and ground state.", "In our tests on oxides, the gap in r²SCAN with a U missed measured ones by 0.5 eV on average, and was about as often too wide as too narrow.", "r²SCAN+U can choose the wrong magnetic order, or give one to a crystal that really has none."], "caution": "The crystal's structure or ground state is in some doubt; see the notes after the results.", "structure": {"cell": {"a": 7.925, "b": 11.839, "c": 4.483}, "sites": [["Ca", "4e", 0.25, 0.25, 0], ["Cr", "4c", 0, 0, 0], ["B", "4b", 0.25, 0, 0.5], ["B", "8m", 0, 0.1386, 0.4568], ["O", "4g", 0, 0.25, 0.3229], ["O", "8m", 0, 0.1373, 0.7671], ["O", "16o", 0.1476, 0.0742, 0.3075]], "relaxed_in": "r²SCAN+U (U = 1 eV on Cr)", "starting_structure": "a guess, made by putting other elements into another crystal's structure, and relaxing or resizing it with learned potentials"}, "values": {"gap_slope_with_pressure_meV_per_GPa": 19.9, "gap_slope_with_log_volume_eV": -3.82, "least_direct_gap_slope_with_log_volume_eV": -4.1, "log_moment_slope_with_log_volume": 0.12, "hydrostatic_bulk_modulus_GPa": 192}, "ground_state": {"method": "r²SCAN+U", "program": "dft", "energy_above_hull_meV_per_atom": 0, "band_gap_eV": 3.02, "magnetic_order": "ferromagnetic", "kind_of_order_is_decided_in_this_method": false}, "notes_on_the_results": {"notes": ["With 2% less and more volume (steps of 0.02 in ln V), and the shape and atoms relaxed, in the same magnetic order, the pressure changes by +3.99 and −3.68 GPa, which is a bulk modulus of 192 GPa. Each 1% of volume changes a by 0.41%, b by 0.25% and c by 0.34%.", "The r²SCAN+U gap changes by +76 meV when squeezed and by −77 meV when stretched, so dE/d ln V is −3.82 eV and dE/dP is 19.9 meV per GPa.", "The least direct gap changes by +82 meV when squeezed and by −82 meV when stretched, so its dE/d ln V is −4.10 eV and its dE/dP is 21.4 meV per GPa.", "The integral of the spin density's size, which is 0.27 μB per atom, changes by −0.23% when squeezed and by +0.24% when stretched, so d ln m/d ln V is 0.12. The net moment doesn't change.", "The remaining notes are on the crystal's structure and ground state.", "The magnetic order is undecided, since the lowest states are too close to rank with confidence.", "The gap depends on the order: in r²SCAN+U and on the same k-points, another state, with opposed spins and no net moment, has a gap that is 0.41 eV wider."]}, "run_times": {"this_property": ["r²SCAN+U relaxation in a fixed cell, 6 runs (24 atoms, 224 k-points, spin-polarised): from 21 s (2 steps) to 45 s (5 steps) on 16 vCPUs (AMD EPYC), summing to 3.2 min.", "r²SCAN+U single point with band energies, 3 runs (24 atoms, 224 k-points, spin-polarised): from 16 s to 23 s (both of those: bands at 36 k-points) on 16 vCPUs (AMD EPYC), summing to 58 s.", "Together these used 67 vCPU-minutes."]}}